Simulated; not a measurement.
{"title": "A matched pair for the selective deposition of Mo: MoF₆, with no inhibitor, on Cu(111) and on Si₃N₄", "precursor": "MoF₆ [molybdenum hexafluoride]", "co-reactant": "H₂ [hydrogen]", "series": ["Selective deposition: MoF₆ [molybdenum hexafluoride], with no inhibitor, on two surfaces. The first is each member in turn, and the second is amorphous Si₃N₄ with 4.3 NH₂ and 4.3 NH per nm²", "Selective deposition: each precursor, with no inhibitor, on two surfaces. The first is bare Cu(111), and the second is amorphous Si₃N₄ with 4.3 NH₂ and 4.3 NH per nm²"], "method": "Plane-wave PAW DFT, on periodic slabs. Learned potentials quenched any glass and proposed the poses and paths, and r²SCAN+rVV10 refined the lowest, so it gives the structures, bond lengths and charges. The other functionals' energies are single points on those structures, with hybrids only where the slab has a gap. A lower pose or path may exist, and only a few sorts of first reaction were searched.", "known_errors": "Such calculations failed our test of whether they predict a measured selectivity. A kinetic rule, which we fixed beforehand, turned their energies into a call of growth on one surface, on the other, or with no selectivity. It was right for 22 of 50 published cases (44%), where always saying “no selectivity” is right for 25. Of the 25 selective cases it got 6 and had 3 backwards, and it called 9 of the other 25 selective. Where all the functionals agreed it was right for 19 of 38. On 24 further cases it got 11, as does that same guess. This tests the slabs, the energies and that rule together, and says nothing of any one energy's accuracy. The simpler comparisons of rates that are given here weren't tested themselves, and neither they nor the methods' agreement should be read as a forecast of whether or where a film grows. Each surface is one small, ideal patch, which is taken to stay as it is. A rate is that of the most reactive site that was found, however scarce, so a face with few such sites can seem as reactive as one with many. Steps, grain boundaries, dirt, later reactions, the precursor's decomposition in the gas and the growth of nuclei are left out, so a ratio of first steps' rates isn't a film's selectivity. This method's transition states missed our check against measurements: r²SCAN+rVV10 put 18 of 19, mostly of small molecules on silicon and metals, lower against the gas than experiments do, and was off by 0.38 eV on average (76% of their mean size, or 3.7 decades in a rate at 250 °C), and rev-vdW-DF2 by 0.30 eV (59%). A second check judged r²SCAN+rVV10's mean errors by pass marks that we fixed beforehand. Its measurements are mostly of small molecules, and its desorptions mostly of weakly bound ones, near 200 K. The 55 free-energy barriers to desorption from metals were 22% off, mostly too high, which passes, but is no better than guessing one value for all (rev-vdW-DF2 was 30% off, mostly too low, and misses). Without Au and Ag r²SCAN+rVV10's error is 32%, which would miss. The 31 on bare oxides and graphite were 18% off, which passes (rev-vdW-DF2 was 29% off, and misses). The 20 prefactors of desorption were 1.5 decades off, mostly too high, which only just passes, but is no better than guessing one value for all. The 16 free-energy barriers to a first reaction on metals were 26% off, mostly too low, which misses (rev-vdW-DF2 was 26% off, mostly too low, and misses). The 14 free-energy barriers to a layer's decomposition on metals were 51% off, mostly too high, which misses, and is no better than guessing one value for all (rev-vdW-DF2 was 50% off, and misses). The worst was four times too high, in a perfect layer that left its fragments no free site, and 3 more layers gave no value. The 10 chances that a precursor reacts at a collision were 4.2 decades off, too high in 8, which misses, and is no better than guessing one value for all (rev-vdW-DF2 was 4.0 decades off, too high in 8, and misses). About half of those references are our estimates from the dose that saturates a face, whereas the calculation is for its best site. The 12 chances that H₂ or CH₄ reacts at a collision with a metal were 1.6 decades off, too high in 12, which passes (rev-vdW-DF2 was 1.0 decades off, too high in 10, and passes). The 43 full layers' densities were 27% off, which misses. On metals the outcome was right for 42 of 43 molecules that react on heating, and 18 of 27 that leave whole, which misses. Another 5 of its slowest cases hadn't ended. No rate was checked for a precursor of Mo, Ru or Hf, on a native oxide, or for any precursor on a layer. The Si₃N₄ slab isn't in its lowest form. The values here count from the slab as it was prepared, unless they say otherwise.", "definitions": "Energies are electronic ones, in eV, with no zero-point term. A binding energy, a top and a reaction energy count from the surface and the molecule apart, and are negative where they lie lower. A reaction's top is its highest saddle, or what stands in for one, and its products may lie higher still. Its barrier is that top above the whole molecule's bound state, as it's given. No barrier was searched between that state and the gas or a path's start, so the desorption barrier is taken as the binding's size. A reaction's values are those of the site where its path was followed, and its product may lie lower at another. A table of the fastest reaction's rates takes each method's own fastest at each temperature. A star marks what is bound to the surface, and ·H a molecule or ligand that has taken up a hydrogen.", "rates": {"about": "Rates are by transition-state theory, from each named method's energies on r²SCAN+rVV10's structures, with a value for each temperature. The spread is the range of the methods' logarithms. rev-vdW-DF2 and optB88-vdW are close kin, so their agreement shows little. Gases are ideal, with their translation, rigid rotation, symmetry number and spin. Calculated vibrations are r²SCAN+rVV10's harmonic ones, of the whole molecule and of the surface's light atoms that it engages. A small imaginary one counts as real, and any under 50 cm⁻¹ is raised to that. Estimated vibrations come from a rule of ours, which turns a gas's rigid motions into soft vibrations and is fitted to calculated ones, so their prefactors are only typical ones. On 919 calculated states, most of them outside that fit, it misses the free energy's thermal part by 12% on average (about 13-fold in a rate at 280 °C), and by far more with bulky ligands, so it's shifted to match a like calculated state where there is one. Every site is taken to cover 0.2 nm², to match the calculated one, to ignore its neighbours and to trap each molecule that strikes it while it's empty. Desorption follows from that by detailed balance. “At once” marks a constant over kT/h, about 10¹³ s⁻¹, where this theory fails and no spread is given. A reaction's rate is how fast an unreacted site is converted for good, if that were its only reaction. A product can fall back until its by-product leaves, or until a further step uses it up, which is assumed to take a second. Only the time that a site spends unreacted is counted, so a rate can exceed that step's. An H atom that splits off an arriving molecule on a metal is assumed not to return. The rate includes the wait for a molecule, so it can't exceed the collisions, and methods that all reach that limit may still differ on the barrier. Tunnelling, other conformers and a weakly bound molecule's free gliding are left out, so the spread isn't the whole error. These are single steps on an ideal face, and not rates of growth.", "celsius": [250, 400, 550], "pressures_Pa": {"precursor": 10, "co-reactant": 100}}, "surfaces": {"Cu(111)": {"is": "bare Cu(111)", "work_function_eV": {"r²SCAN+rVV10": 4.93}}, "Si₃N₄": {"is": "amorphous Si₃N₄ with 4.3 NH₂ and 4.3 NH per nm²", "note": "This is one patch of 1.2 nm² of one glass, whose sites differ from each other and from other patches'. Its top has tetrahedra that share an edge, which may be unusually reactive.", "slab's_band_edges_from_the_vacuum_eV": {"r²SCAN+rVV10": {"highest_filled": -4.53, "lowest_empty": -0.76}, "HSE06-D3(BJ)": {"highest_filled": -5.15, "lowest_empty": -0.75}}}}, "precursor_on_the_clean_surfaces": {"Cu(111)": {"cell": "0.88 nm², 64 atoms before the gas, 4×4 k-points and 570 eV", "whole_molecule": {"held_by": "3 bonds between its F and the face's Cu", "shortest_distances_Å": {"its F to the face's Cu": 2.04}, "its_most_stretched_bond": "Mo–F, by 9%", "bader_charge_of_the_bound_molecule_e": -0.95, "binding_energy_eV": {"r²SCAN+rVV10": -1.54, "rev-vdW-DF2": -0.82, "optB88-vdW": -1.04, "spread": "0.72 eV (47%)"}, "vibrations": "calculated", "desorption": {"log10_prefactor_per_second_at_400_C": 15.1, "log10_rate_constant_per_second": {"r²SCAN+rVV10": [1.4, 4.5, 6.4], "rev-vdW-DF2": [8.4, 9.9, 10.8], "optB88-vdW": [6.3, 8.3, 9.5], "spread": [7.0, 5.4, 4.4]}}}, "fastest_reaction_by_r²SCAN+rVV10_at_400_C": {"equation": "MoF₆ → MoF₅* + F*", "doubts": ["Some of these results are doubtful; see the notes after them."], "sort": "scission of its Mo–F bond", "lengths_at_its_top_Å": {"Mo–F, parting": 2.7}, "bader_charge_of_the_gas's_atoms_at_its_end_e": -1.74, "barrier_eV": {"r²SCAN+rVV10": 0.82, "rev-vdW-DF2": 1.2, "optB88-vdW": 1.2, "spread": "0.38 eV (46%)"}, "reaction_energy_eV": {"r²SCAN+rVV10": -0.86, "rev-vdW-DF2": 0.27, "optB88-vdW": 0.05, "spread": "1.13 eV (131%)"}, "vibrations": "calculated", "log10_prefactor_per_second_at_400_C": 12.0, "notes_on_the_results": {"doubts": ["By r²SCAN+rVV10 at 400 °C its product mostly falls back, so its rate rests on the assumed further step, and would be higher if that is quicker, as when its parts move apart on the metal or one of them desorbs."]}}}, "Si₃N₄": {"cell": "1.16 nm², 105 atoms before the gas, 1×1 k-points and 570 eV", "whole_molecule": {"held_by": "1 bond between its Mo and the face's N and 4 hydrogen bonds between its F and the face's H", "shortest_distances_Å": {"its Mo to the face's N": 2.32, "its F to the face's H": 2.12}, "bader_charge_of_the_bound_molecule_e": -0.38, "binding_energy_eV": {"r²SCAN+rVV10": -1.23, "rev-vdW-DF2": -0.95, "optB88-vdW": -1.14, "HSE06-D3(BJ)": -1.15, "spread": "0.28 eV (23%)"}, "vibrations": "calculated", "desorption": {"log10_prefactor_per_second_at_400_C": 17.3, "log10_rate_constant_per_second": {"r²SCAN+rVV10": [7.0, 9.3, 10.8], "rev-vdW-DF2": [9.7, 11.4, 12.5], "optB88-vdW": [7.9, 10.0, 11.3], "HSE06-D3(BJ)": [7.8, 9.9, 11.3], "spread": [2.7, 2.1, 1.7]}}}, "fastest_reaction_by_r²SCAN+rVV10_at_400_C": {"equation": "N–H* + MoF₆ → N–MoF₅* + HF", "doubts": ["Some of these results are doubtful; see the notes after them."], "sort": "exchange of its F with the face's N–H", "lengths_at_its_top_Å": {"N–H, parting": 1.43, "Mo–F, parting": 1.9, "Mo–N, forming": 2.2}, "barrier_eV": {"r²SCAN+rVV10": 0.59, "rev-vdW-DF2": 0.58, "optB88-vdW": 0.62, "HSE06-D3(BJ)": 0.6, "spread": "0.04 eV (7%)"}, "reaction_energy_with_the_by_product_in_the_gas_eV": {"r²SCAN+rVV10": -0.37, "rev-vdW-DF2": -0.33, "optB88-vdW": -0.47, "HSE06-D3(BJ)": -0.64, "spread": "0.31 eV (84%)"}, "desorption_barrier_of_the_by_product_eV": {"r²SCAN+rVV10": 0.44, "rev-vdW-DF2": 0.39, "optB88-vdW": 0.44, "HSE06-D3(BJ)": 0.35, "spread": "0.09 eV (20%)"}, "vibrations": "calculated", "log10_prefactor_per_second_at_400_C": 12.1, "notes_on_the_results": {"doubts": ["Another proposed path, which might be lower, came to nothing in DFT."]}}, "other_reactions": [{"equation": "MoF₆ → MoF₅* + F*, opening one of the face's Si–N bonds", "r²SCAN+rVV10": {"reaction_energy_eV": -1.85}, "notes_on_the_results": {"doubts": ["At 400 °C its product mostly falls back."]}}]}}, "co_reactant_on_the_clean_surface": {"Cu(111)": {"cell": "0.88 nm², 64 atoms before the gas, 4×4 k-points and 510 eV", "whole_molecule": {"held_by": "no bond or hydrogen bond, going by distances", "shortest_distances_Å": {"its H to the face's Cu": 2.99}, "bader_charge_of_the_bound_molecule_e": -0.01, "binding_energy_eV": {"r²SCAN+rVV10": -0.04, "rev-vdW-DF2": -0.04, "optB88-vdW": -0.06, "spread": "0.02 eV"}, "vibrations": "calculated", "desorption": {"log10_prefactor_per_second_at_400_C": 11.2, "log10_rate_constant_per_second": {"r²SCAN+rVV10": [11.8, 11.7, 11.6], "rev-vdW-DF2": [11.9, 11.7, 11.6], "optB88-vdW": [11.7, 11.6, 11.5], "spread": [0.2, 0.1, 0.1]}}}, "fastest_reaction_by_r²SCAN+rVV10_at_400_C": {"equation": "H₂ → H* + H*", "doubts": ["Some of these results are doubtful; see the notes after them."], "sort": "scission of its H–H bond", "lengths_at_its_top_Å": {"H–H, parting": 0.91}, "bader_charge_of_the_gas's_atoms_at_its_end_e": -0.6, "barrier_eV": {"r²SCAN+rVV10": 0.37, "rev-vdW-DF2": 0.57, "optB88-vdW": 0.68, "spread": "0.31 eV (84%)"}, "top_eV": {"r²SCAN+rVV10": 0.33, "rev-vdW-DF2": 0.53, "optB88-vdW": 0.62, "spread": "0.29 eV (88%)"}, "reaction_energy_eV": {"r²SCAN+rVV10": -0.73, "rev-vdW-DF2": -0.38, "optB88-vdW": -0.28, "spread": "0.45 eV (62%)"}, "vibrations": "calculated", "log10_prefactor_per_second_at_400_C": 9.6, "notes_on_the_results": {"doubts": ["By r²SCAN+rVV10 at 400 °C its H could return within a second, so its rate holds only if that H is carried off.", "Its reaction energy is that of a lower form of the product, to which no way was calculated."]}}, "log10_rate_of_the_fastest_reaction_per_site_per_second": {"r²SCAN+rVV10": [1.4, 2.0, 2.4], "rev-vdW-DF2": [-0.6, 0.5, 1.2], "optB88-vdW": [-1.5, -0.2, 0.6], "spread": [2.9, 2.2, 1.8]}}}, "co_reactant_on_what_the_precursor_leaves_at_250_C": {"Si₃N₄": {"the_fragment": "It's the product of N–H* + MoF₆ → N–MoF₅* + HF. The fragment is taken as given. By r²SCAN+rVV10 at 250 °C and 10 Pa it forms at 10^4.0 s⁻¹ for each site. That first reaction has doubts of its own. An atom that is called the face's may be the fragment's.", "cell": "1.16 nm², 110 atoms before the gas, 1×1 k-points and 570 eV", "whole_molecule": {"held_by": "no bond or hydrogen bond, going by distances", "shortest_distances_Å": {"its H to the face's Si": 3.14}, "bader_charge_of_the_bound_molecule_e": 0.0, "binding_energy_eV": {"r²SCAN+rVV10": -0.08, "rev-vdW-DF2": -0.09, "optB88-vdW": -0.11, "HSE06-D3(BJ)": -0.1, "spread": "0.03 eV"}, "vibrations": "calculated", "desorption": {"log10_prefactor_per_second_at_400_C": 12.4, "log10_rate_constant_per_second": {"r²SCAN+rVV10": [12.7, 12.6, 12.6], "rev-vdW-DF2": [12.6, 12.6, 12.5], "optB88-vdW": [12.4, 12.4, 12.4], "HSE06-D3(BJ)": [12.5, 12.5, 12.4], "spread": [0.3, 0.2, 0.2]}}}, "fastest_reaction_by_r²SCAN+rVV10_at_400_C": {"equation": "MoF₅* + H₂ → MoHF₄* + HF", "doubts": ["Some of these results are doubtful; see the notes after them."], "sort": "transfer of its hydrogen to the fragment's F", "lengths_at_its_top_Å": {"H–H, parting": 2.05, "Mo–F, parting": 3.18, "Mo–H, forming": 1.65}, "barrier_eV": {"r²SCAN+rVV10": 0.89, "rev-vdW-DF2": 0.95, "optB88-vdW": 1.01, "HSE06-D3(BJ)": 0.98, "spread": "0.12 eV (13%)"}, "top_eV": {"r²SCAN+rVV10": 0.81, "rev-vdW-DF2": 0.86, "optB88-vdW": 0.9, "HSE06-D3(BJ)": 0.88, "spread": "0.09 eV (11%)"}, "reaction_energy_with_the_by_product_in_the_gas_eV": {"r²SCAN+rVV10": 1.25, "rev-vdW-DF2": 1.23, "optB88-vdW": 1.31, "HSE06-D3(BJ)": 0.86, "spread": "0.45 eV (36%)"}, "the_same_with_the_product_settled_to_a_lower_form_which_the_rates_do_not_use_eV": {"r²SCAN+rVV10": 1.02, "rev-vdW-DF2": 0.99, "optB88-vdW": 1.09, "HSE06-D3(BJ)": 0.54, "spread": "0.55 eV (54%)"}, "desorption_barrier_of_the_by_product_eV": {"r²SCAN+rVV10": 0.64, "rev-vdW-DF2": 0.59, "optB88-vdW": 0.63, "HSE06-D3(BJ)": 0.6, "spread": "0.05 eV (8%)"}, "vibrations": "calculated", "log10_prefactor_per_second_at_400_C": 9.0, "notes_on_the_results": {"doubts": ["Its saddle is very loose, or another motion's."]}}, "log10_rate_of_the_fastest_reaction_per_site_per_second": {"r²SCAN+rVV10": [-6.8, -4.6, -3.3], "rev-vdW-DF2": [-7.2, -5.0, -3.6], "optB88-vdW": [-7.6, -5.2, -3.8], "HSE06-D3(BJ)": [-7.3, -5.1, -3.7], "spread": [0.8, 0.6, 0.5]}}}, "comparison": {"about": "These are calculated steps on ideal slabs, and no forecast of whether or where a film grows, even where the methods agree. A rule that we built on such steps called 22 of 50 published cases of selective deposition rightly (44%), where always saying “no selectivity” gets 25. What follows comes from the same states as the rates above. The precursor's uptake is how often an empty site gains it for at least a second. Where the bound molecule stays that long, every collision is assumed to count, less any that a calculated saddle before that state turns back. Otherwise it's the collisions times the chance of its likeliest reaction that leaves its central atom there. It has a range where a product can fall back or carry that atom off, or where the whole molecule, if it ignored its neighbours, would fill most sites but leaves within a second, as the further step that uses that state up takes a second or no time. Where r²SCAN+rVV10 has a by-product leave within that second, its calculated exit is the further step, and gives no range.", "log10_of_the_precursor's_uptake_on_Cu(111)_over_that_on_Si₃N₄": {"r²SCAN+rVV10": ["-7.4 to 0.2", "-8.2 to 1.0", "-8.5 to 1.7"], "rev-vdW-DF2": ["-16.3 to -5.5", "-14.8 to -3.8", "-13.9 to -2.7"], "optB88-vdW": ["-15.9 to -5.2", "-14.3 to -3.3", "-14.5 to -2.3"], "spread": [8.9, 6.6, 6.0]}, "at_400_C": "By r²SCAN+rVV10, on Cu(111) the precursor is taken up by reacting (MoF₆ → MoF₅* + F*), at about 10^-5 s⁻¹, or at about 10^4 s⁻¹ if that product, which can fall back, is used up at once. On Si₃N₄ the precursor is taken up by reacting (N–H* + MoF₆ → N–MoF₅* + HF), at about 10^3 s⁻¹. Its calculated uptake is left undecided between the two by r²SCAN+rVV10, but at least tenfold faster on Si₃N₄ by rev-vdW-DF2 and optB88-vdW."}, "run_times": {"about": "Measured hours of all the calculations that this pair draws on, most of which other records share. A card is a GPU.", "programs": ["dft", "dft", "PET-MAD-S 1.6.0", "simple-dftd3 1.7"], "r²SCAN+rVV10": {"core_hours": 577.03}, "rev-vdW-DF2": {"core_hours": 40.25}, "optB88-vdW": {"core_hours": 30.08}, "HSE06-D3(BJ)": {"core_hours": 2.89, "card_hours": 0.09}, "searches, and other runs": {"core_hours": 155.62, "card_hours": 0.1}}}